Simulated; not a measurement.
{"defect": "a vacancy of O", "place": "4.1 Å into the amorphous Al₂O₃ from interface 2, bixbyite In₂O₃(001) over amorphous Al₂O₃", "stack": "amorphous Al₂O₃ on bixbyite In₂O₃(001)", "series": ["the O vacancy in a stack of amorphous Al₂O₃ on bixbyite In₂O₃(001), by its depth at interface 2, bixbyite In₂O₃(001) over amorphous Al₂O₃"], "model": "The clean cell has 230 atoms and is 10.2 × 10.2 Å in the plane. It repeats 15 Å of bixbyite In₂O₃ and 12 Å of amorphous Al₂O₃, with no vacuum. The periodic stack has 15 Å of bixbyite In₂O₃(001), at its own lattice, and 12 Å of amorphous Al₂O₃, with two abrupt interfaces and no hydrogen. The glass was melted and quenched between the crystal's faces, with springs to keep the crystal whole, on the learned potential NEP89, and then annealed on the learned potential PET-MAD, while a restraint kept the layers from polarising along the normal. This one was chosen from 8 that r²SCAN relaxed, by their energies, gaps, built-in fields and odd coordinations. r²SCAN aged it by keeping whichever of 140 local disturbances lowered it, and relaxed its atoms and its period. It is one model of many possible local structures. The disorder of so small a cell leaves a built-in field of about 0.5 V/nm in the film, in HSE06, which shifts its levels with depth.", "method": "Plane-wave PAW DFT in our DFT code, with waves that fade out about a cutoff of 510 eV and end at 561, the one k-point (¼, ¼, ¼) and 0.01 eV of Gaussian smearing. The meta-GGA r²SCAN and the screened hybrid HSE06 each relaxed all the atoms, at a fixed lattice. The learned potential PET-MAD, which knows no charge, relaxed 94 starts near this site and proposed 22 forms. Rough neutral single points, and then the relaxed states' orbitals, suggested which charges could be stable with the Fermi level between about 0.0 and 4.2 eV on HSE06's scale below. No charge past ±4 was tried, nor past ±2 in a cell that differs from the clean one only by an O atom or an added H. r²SCAN relaxed the likeliest forms, and some that were built by rule, with the charge +2, +1 or 0. In each charge that it held, it also relaxed any new form among the lowest two that another learned potential found from those forms and 32 or more distortions. That search had two rounds, whose starts and forms are counted together, repeats included. The second had more and other distortions, and handed up to twice as many forms to r²SCAN. HSE06 relaxed the lowest of them and further starts, with the charge +2, +1 or 0. Each charge's lowest state was then solved again, in every functional, with a free spin and a search for lower electronic states. A charge counts only if it stays at the defect. Its periodic images are removed by this study's own solution of Komsa and Pasquarello's model, with a Gaussian charge and a fitted dipole between layers of calculated permittivity, lined up at the far atoms. As a check, HSE06 relaxed each state again in a cell of twice the area, without that search. A layer's band edges are calculated apart, in the same functional on a k-mesh, and lined up by the potential at its inner atoms. They are the bulk material's, and lack a thin layer's confinement, though a monolayer's are those of the lone sheet. A crystal's have r²SCAN's shift from spin–orbit coupling, which nothing else has, and a glass's lie in the tails of its bands. No energy has vibrations or temperature.", "known_errors": "Against 10 measured levels of dangling bonds at Si and SiC under SiO₂, HSE06 was 0.58 eV off on average (28% of the gap). That failed our check, as it did no better between like cases than predicting no change. On Si its +1/0 levels were on average 0.31 eV too low (28%), and its 0/−1 levels 0.13 eV too high (12%). On SiC those of a C adatom over a second-layer C, which may not be the measured centre, were 2.01 eV too high (62%). Against 46 measured levels of main-group defects in bulk crystals, placed in the middle of such stacks' channels, HSE06 gave a value for 43, and was 0.13 eV off on average (7% of the gap). That missed our marks, but beat predicting no change between like cases. Against 24 measured levels of transition metals placed likewise, HSE06 was 0.18 eV off on average (13% of the gap). That passed our check. Against 9 measured levels in insulators, which are less surely assigned, HSE06 gave a value for 7, and was 0.54 eV off on average (8% of the insulator's calculated gap), mostly too low. That missed our marks, but beat predicting no change between like cases. Against 36 measured valence offsets at insulators, HSE06 was 0.73 eV off on average (36% of their size), mostly too low. That missed our marks, but beat predicting no change between like cases. HSE06's isotropic hyperfine couplings were a median of 22% from 9 measured ones. That missed our marks, but beat predicting no change between like cases. A 4×4 k-mesh moved r²SCAN's formation energies of seven defects by up to 0.03 eV (about 1%) in a stack on Si that is 12 Å wide, and a Si vacancy's by 0.18 eV (about 5%) in one of 11 Å. The search for forms had one round unless the method says two, and it can miss a lower one, above all in a glass. After one round, a harder search put some charge over 0.1 eV lower in r²SCAN in 18 of 70 random defects, by 0.55 eV on average (19% of those formation energies) and up to 1.3. After two, a third round did so in 8 of 50 others, by 0.47 eV on average (23% of those formation energies) and up to 1.0. A state with fewer than two unpaired electrons had our DFT code's light search for lower electronic states, and its standard one lowered none of 180 such states. In 139 defects, VASP's r²SCAN levels on the same structures differed by 0.02 eV on average (0.8% of the first layer's HSE06 gap).", "notes": ["In r²SCAN charge +2 lies 0.32 eV lower, by its relaxation alone, once the defect has moved to a site nearby, which isn't counted here.", "A cell of twice the area moves HSE06's energy of charge +2 by +0.34 eV, so the values aren't converged to better than that.", "No vacancy was annealed. An ionic glass can close up around an ionised one, so charge +2 may reach lower forms, which would raise its levels. In two bulk cells of amorphous IGZO, anneals gained 0.5 to 0.9 eV, though much of that may have been the glass's own ageing.", "The defect may have further levels in its own layer's wider gap, since a charge whose orbital lies in the bands of bixbyite In₂O₃ can't be kept on it here.", "In HSE06 the valence band of amorphous Al₂O₃ reaches into the gap of bixbyite In₂O₃, to 0.30 eV, so a level or a Fermi level under that lies in that band.", "At a level outside the gap of bixbyite In₂O₃, one of the two charges would in time give its carrier to those bands. It stays at the defect here, since this thin cell's gap is wider or its own atoms hold it."], "conventions": "Edges, levels and orbitals count from each functional's own valence edge of bixbyite In₂O₃, where that layer comes nearest to the defect. A formation energy has the Fermi level there, and exchanges atoms with O₂ molecules. Atoms keep their numbers in the clean stack. The near atoms' places count from the defect's centre, with z across the layers. Each is at its periodic image nearest that, so a bond may cross the cell's edge. An IAO charge is an atom's charge in our DFT code's intrinsic atomic orbitals. A distortion includes any shift of whole layers against each other, which so small a cell can exaggerate.", "the_site_in_the_clean_stack_in_HSE06": {"atoms": [{"atom": "O229", "bonds_angstrom": ["Al 1.787", "Al 1.799", "Al 1.840"], "bond_angles_degrees": [109.4, 116.9, 133.3], "iao_charge": -0.89}], "distances_between_its_neighbours_angstrom": [2.96, 3.06, 3.34]}, "band_edges_eV": {"HSE06": {"bixbyite In₂O₃": {"valence": 0.0, "conduction": 2.6}, "amorphous Al₂O₃": {"valence": 0.3, "conduction": 5.74}}, "HISS": {"bixbyite In₂O₃": {"valence": 0.0, "conduction": 3.55}, "amorphous Al₂O₃": {"valence": 0.23, "conduction": 6.73}}, "TASK": {"bixbyite In₂O₃": {"valence": 0.0, "conduction": 2.67}, "amorphous Al₂O₃": {"valence": 0.36, "conduction": 6.47}}, "r²SCAN": {"bixbyite In₂O₃": {"valence": 0.0, "conduction": 1.67}, "amorphous Al₂O₃": {"valence": 0.39, "conduction": 4.77}}, "G₀W₀ from HSE06, in the bulk crystal, on HSE06's scale, with no like correction to the defect's levels": {"known_error": "G₀W₀'s edges aren't shown to be better than the hybrids'. It has no vertex terms or vibrations, its gap of Si is 1.41 eV, or 26% over the 1.12 measured at room temperature, and a start from r²SCAN made seven crystals' gaps 6 to 15% narrower.", "bixbyite In₂O₃": {"valence": -0.86, "conduction": 2.54}}}, "lowest held charges as the Fermi level rises through the gap of bixbyite In₂O₃": {"HSE06": ["+2"], "HISS": ["+2"], "TASK": ["+2"], "r²SCAN": ["+2"]}, "charge_transition_levels": [{"charges": "+2/+1", "eV": {"HSE06": 4.77, "HISS": 5.4, "TASK": 4.44}, "against bixbyite In₂O₃": {"over the conduction edge": ["HSE06", "HISS", "TASK"]}, "in_HSE06": {"both_charges_can_be_the_lowest": false, "note": "The two charges differ in their bonds, so the distortion and any relaxation energy include that rebonding, which may have a barrier.", "from the edges of bixbyite In₂O₃, eV": {"over_valence": 4.77, "under_conduction": -2.17}, "from the edges of amorphous Al₂O₃, eV": {"over_valence": 4.47, "under_conduction": 0.96}, "at the fixed atoms of charge +1": {"vertical_level_eV": 2.01, "relaxation_energy_eV": 2.76}, "eV in a cell of twice the area": 4.52}}, {"charges": "+2/0", "eV": {"HSE06": 4.31, "HISS": 4.98, "TASK": 3.89, "r²SCAN": 3.56}, "against bixbyite In₂O₃": {"over the conduction edge": ["HSE06", "HISS", "TASK", "r²SCAN"]}, "in_HSE06": {"both_charges_can_be_the_lowest": true, "note": "The two charges differ in their bonds, so the distortion and any relaxation energy include that rebonding, which may have a barrier.", "from the edges of bixbyite In₂O₃, eV": {"over_valence": 4.31, "under_conduction": -1.7}, "from the edges of amorphous Al₂O₃, eV": {"over_valence": 4.01, "under_conduction": 1.43}, "eV in a cell of twice the area": 4.15}}, {"charges": "+1/0", "eV": {"HSE06": 3.84, "HISS": 4.55, "TASK": 3.33}, "against bixbyite In₂O₃": {"over the conduction edge": ["HSE06", "HISS", "TASK"]}, "in_HSE06": {"both_charges_can_be_the_lowest": false, "mass_weighted_distortion_angstrom_root_u": 4.8, "note": "The two charges differ in their bonds, so the distortion and any relaxation energy include that rebonding, which may have a barrier.", "from the edges of bixbyite In₂O₃, eV": {"over_valence": 3.84, "under_conduction": -1.24}, "from the edges of amorphous Al₂O₃, eV": {"over_valence": 3.54, "under_conduction": 1.89}, "at the fixed atoms of charge 0": {"vertical_level_eV": 1.72, "relaxation_energy_eV": 2.12}, "eV in a cell of twice the area": 3.77}}], "U = E(q+1) + E(q−1) − 2E(q), in eV, by q": {"+1": {"HSE06": -0.93, "HISS": -0.85, "TASK": -1.11}}, "charge_states": [{"charge": "+2", "formation_energy_eV": {"HSE06": -2.15, "HISS": -3.0, "r²SCAN": -0.33}, "in_HSE06": {"net_spin_moment_mu_B": 0, "atoms": [{"atom": "Al157", "bonds_angstrom": {"O222": 1.843, "O181": 1.866, "O175": 1.869, "O209": 1.872, "O204": 1.888}, "iao_charge": 1.33, "iao_charge_in_the_clean_stack": 1.31}, {"atom": "Al163", "bonds_angstrom": {"O182": 1.707, "O200": 1.759, "O181": 1.759, "O215": 1.812}, "bond_angles_degrees": [93.3, 101.2, 109.5, 112.5, 116.8, 120.7], "iao_charge": 1.35, "iao_charge_in_the_clean_stack": 1.35}, {"atom": "Al132", "bonds_angstrom": {"O169": 1.722, "O179": 1.778, "O175": 1.829, "O213": 1.836}, "bond_angles_degrees": [100.0, 101.9, 107.3, 111.3, 115.0, 121.9], "iao_charge": 1.36, "iao_charge_in_the_clean_stack": 1.35}, {"atom": "In8", "bonds_angstrom": {"O106": 2.105, "O96": 2.121, "O92": 2.212, "O207": 2.246, "O202": 2.27}, "iao_charge": 1.27, "iao_charge_in_the_clean_stack": 1.25}, {"atom": "O177", "bonds_angstrom": {"Al142": 1.836, "Al154": 1.891, "In5": 2.323}, "bond_angles_degrees": [92.7, 108.2, 134.1], "iao_charge": -0.85, "iao_charge_in_the_clean_stack": -0.83}, {"atom": "Al125", "bonds_angstrom": {"O201": 1.771, "O223": 1.779, "O184": 1.789, "O200": 1.806}, "bond_angles_degrees": [95.8, 97.3, 103.3, 106.3, 121.1, 135.1], "iao_charge": 1.38, "iao_charge_in_the_clean_stack": 1.33}, {"atom": "O215", "bonds_angstrom": {"Al163": 1.812, "Al141": 1.95, "Al153": 2.033, "Al134": 2.061}, "bond_angles_degrees": [87.3, 89.6, 92.8, 93.7, 113.3, 157.0], "iao_charge": -0.87, "iao_charge_in_the_clean_stack": -0.88}, {"atom": "Al133", "bonds_angstrom": {"O180": 1.774, "O210": 1.85, "O196": 1.865, "O221": 1.891, "O217": 2.197}, "iao_charge": 1.35, "iao_charge_in_the_clean_stack": 1.32}], "distances_across_the_defect_angstrom": {"Al157–Al163": 3.05, "Al157–Al132": 3.1, "Al163–Al132": 3.97}, "new_bonds_angstrom": {"Al132–O175": 1.83, "Al136–O199": 1.86, "Al153–O215": 2.03, "Al157–O181": 1.87, "Al163–O215": 1.81}, "broken_bonds_angstrom": {"In8–O177": 2.65, "Al125–O215": 2.69, "Al133–O165": 2.64, "Al136–O181": 3.47, "Al139–O175": 3.1, "Al150–O196": 2.86}, "largest_move_of_a_host_atom_angstrom": {"within 5 Å": 1.21, "beyond": 0.86}, "included_correction_for_periodic_images_eV": 0.17, "near_atoms_angstrom": {"O175": [0.53, -0.08, 1.34], "Al157": [1.48, -0.62, -0.18], "O181": [0.3, -0.64, -1.62], "Al132": [-0.2, 1.59, 1.21], "Al163": [-1.28, -1.32, -1.26], "O204": [2.16, 1.14, -0.14], "O182": [-2.43, -0.44, -0.36], "O213": [-0.2, 2.53, -0.37], "O209": [1.29, -2.42, 0.31], "O169": [-1.81, 1.32, 1.78], "Al142": [0.14, -1.0, 2.88], "Al128": [1.52, 2.7, -0.89], "O200": [-1.18, -2.96, -0.63], "Al158": [0.89, 0.21, -3.13], "O195": [-0.91, -2.33, 2.18], "O222": [3.06, -0.99, -1.04], "O196": [1.5, 1.74, -2.57], "O179": [0.78, 2.67, 2.22], "O215": [-2.41, -1.56, -2.66], "Al141": [-3.79, -0.69, -1.58], "O177": [1.45, -1.98, 3.72], "Al153": [-2.36, -0.03, -4.0], "Al125": [-1.95, -4.07, -1.83], "O221": [2.25, 3.92, -2.06], "O210": [4.0, 1.18, -2.77], "Al133": [2.98, 2.65, -3.25], "O184": [-0.55, -4.22, -2.93], "Al154": [3.07, -2.77, 3.15], "O223": [-2.34, 4.81, -0.66], "In5": [2.52, -0.61, 5.25], "Al134": [-3.78, -2.54, -3.85], "O201": [-3.39, -4.0, -2.85], "O202": [-1.71, -4.36, 3.82], "O207": [0.76, 4.86, 3.82], "O180": [2.67, 2.78, -4.99], "In8": [-0.01, -3.66, 5.15], "O106": [-1.02, -2.11, 6.15], "O217": [4.12, 4.48, -3.63], "O96": [1.52, -4.29, 6.48], "O92": [-1.25, -4.84, 6.56]}}, "change of HSE06's formation energy in a cell of twice the area, eV": 0.34, "higher_forms_without_the_electronic_search": {"r²SCAN": [{"eV_higher": 0.66, "net_spin_moment_mu_B": 0, "new_bonds_angstrom": {"Al132–O175": 1.85, "Al163–O215": 1.79}, "broken_bonds_angstrom": {"Al139–O175": 3.07}}, {"eV_higher": 0.75, "net_spin_moment_mu_B": 0, "new_bonds_angstrom": {"Al124–O228": 1.81, "Al126–O179": 2.22, "Al127–O194": 2.29, "Al129–O166": 1.89, "Al132–O175": 1.8, "Al136–O199": 1.74, "Al140–O216": 2.15, "Al152–O187": 2.16, "Al153–O215": 2.01, "Al157–O181": 1.76, "Al157–O197": 1.8, "Al159–O170": 2.03, "Al163–O215": 1.81, "Al164–O224": 2.18}, "broken_bonds_angstrom": {"Al125–O215": 2.73, "Al128–O228": 3.34, "Al129–O199": 2.61, "Al131–O198": 2.33, "Al133–O165": 2.99, "Al136–O181": 3.36, "Al146–O197": 3.05, "Al150–O196": 3.18, "Al157–O175": 4.29, "Al157–O204": 3.49}}, {"eV_higher": 1.12, "net_spin_moment_mu_B": 0, "new_bonds_angstrom": {"Al126–O179": 2.26, "Al132–O226": 1.89, "Al137–O220": 2.0, "Al163–O215": 1.8}, "broken_bonds_angstrom": {"Al133–O165": 2.5, "Al150–O196": 2.76}}]}}, {"charge": "+1", "formation_energy_eV": {"HSE06": 2.62, "HISS": 2.4}, "in_HSE06": {"net_spin_moment_mu_B": 1, "atoms": [{"atom": "Al157", "bonds_angstrom": {"O175": 1.857, "O209": 1.863, "O222": 1.872, "O204": 1.894}, "bond_angles_degrees": [83.6, 83.7, 89.7, 94.1, 153.8, 159.2], "iao_charge": 1.12, "iao_charge_in_the_clean_stack": 1.31}, {"atom": "Al163", "bonds_angstrom": {"O182": 1.748, "O200": 1.779, "O181": 1.819, "O215": 1.93}, "bond_angles_degrees": [87.2, 87.2, 96.3, 105.6, 107.0, 147.3], "iao_charge": 1.16, "iao_charge_in_the_clean_stack": 1.35}, {"atom": "Al132", "bonds_angstrom": {"O169": 1.722, "O179": 1.79, "O213": 1.849, "O175": 1.857}, "bond_angles_degrees": [98.6, 100.0, 104.0, 109.6, 114.5, 129.9], "iao_charge": 1.34, "iao_charge_in_the_clean_stack": 1.35}, {"atom": "Al139", "bonds_angstrom": {"O109": 1.708, "O212": 1.762, "O179": 1.832, "O167": 1.841}, "bond_angles_degrees": [85.4, 89.1, 102.5, 102.7, 123.0, 152.9], "iao_charge": 1.32, "iao_charge_in_the_clean_stack": 1.28}, {"atom": "O175", "bonds_angstrom": {"Al142": 1.794, "Al132": 1.857, "Al157": 1.857}, "bond_angles_degrees": [106.5, 120.8, 127.0], "iao_charge": -0.88, "iao_charge_in_the_clean_stack": -0.89}], "distances_across_the_defect_angstrom": {"Al157–Al132": 2.98, "Al157–Al163": 3.02, "Al163–Al132": 3.89}, "new_bonds_angstrom": {"Al132–O175": 1.86, "Al163–O215": 1.93}, "broken_bonds_angstrom": {"Al139–O175": 2.75}, "largest_move_of_a_host_atom_angstrom": {"within 5 Å": 0.97, "beyond": 0.16}, "hirshfeld_spins": {"Al157": 0.29, "Al163": 0.23, "O181": 0.09, "O175": 0.06}, "hyperfine_couplings_MHz": [{"atom": "Al157", "isotope": "Al-27", "isotropic": 460.5, "principal_values": [435.8, 436.2, 509.4]}, {"atom": "Al163", "isotope": "Al-27", "isotropic": 190.5, "principal_values": [175.3, 176.0, 220.1]}, {"atom": "O181", "isotope": "O-17", "isotropic": -122.1, "principal_values": [-145.0, -111.0, -110.2]}, {"atom": "O175", "isotope": "O-17", "isotropic": -65.5, "principal_values": [-82.0, -57.4, -57.1]}], "localised_orbitals": [{"eV": 2.78, "spin": "up", "filling": 1.0, "share_on_the_near_atoms": 0.92, "largest_shares": {"Al157": 0.29, "Al163": 0.21, "O181": 0.11, "O175": 0.08}}, {"eV": 5.31, "spin": "down", "filling": 0.0, "share_on_the_near_atoms": 0.55, "largest_shares": {"Al157": 0.15, "Al163": 0.12, "O181": 0.06, "O175": 0.04}}], "included_correction_for_periodic_images_eV": 0.05, "near_atoms_angstrom": {"Al157": [1.5, -0.58, 0.04], "O175": [0.69, 0.0, 1.6], "Al132": [-0.2, 1.58, 1.19], "Al163": [-1.15, -1.32, -1.21], "O182": [-2.42, -0.45, -0.39], "O204": [2.22, 1.17, 0.01], "O213": [-0.22, 2.55, -0.39], "O181": [0.2, -1.28, -2.43], "O209": [1.33, -2.38, 0.46], "O169": [-1.81, 1.31, 1.72], "Al142": [0.15, -1.01, 2.98], "Al128": [1.51, 2.69, -0.89], "O200": [-1.12, -2.97, -0.53], "O222": [2.98, -0.98, -1.04], "O196": [1.65, 1.53, -2.43], "O195": [-0.9, -2.32, 2.26], "Al158": [0.95, 0.16, -3.26], "O179": [0.75, 2.7, 2.22], "O215": [-2.51, -1.96, -2.43], "Al139": [2.26, 1.88, 2.86], "O109": [1.67, 0.97, 4.17], "O212": [3.91, 1.28, 2.68], "O167": [3.04, 3.54, 3.05]}}, "change of HSE06's formation energy in a cell of twice the area, eV": 0.09}, {"charge": "0", "formation_energy_eV": {"HSE06": 6.46, "HISS": 6.96, "r²SCAN": 6.78}, "in_HSE06": {"net_spin_moment_mu_B": 0, "atoms": [{"atom": "Al157", "bonds_angstrom": {"O222": 1.9, "O209": 1.912, "O204": 1.921, "O175": 1.922, "Al163": 2.607}, "iao_charge": 0.97, "iao_charge_in_the_clean_stack": 1.31}, {"atom": "Al163", "bonds_angstrom": {"O182": 1.758, "O200": 1.826, "O181": 1.848, "Al157": 2.607}, "bond_angles_degrees": [81.6, 98.7, 100.7, 104.7, 128.3, 137.4], "iao_charge": 0.95, "iao_charge_in_the_clean_stack": 1.35}, {"atom": "Al132", "bonds_angstrom": {"O169": 1.737, "O179": 1.823, "O213": 1.863, "O175": 2.014}, "bond_angles_degrees": [85.7, 96.9, 107.9, 108.8, 110.0, 138.8], "iao_charge": 1.26, "iao_charge_in_the_clean_stack": 1.35}], "distances_across_the_defect_angstrom": {"Al157–Al163": 2.61, "Al157–Al132": 2.79, "Al163–Al132": 3.32}, "new_bonds_angstrom": {"Al132–O175": 2.01, "Al157–Al163": 2.61}, "largest_move_of_a_host_atom_angstrom": {"within 5 Å": 0.61, "beyond": 0.12}, "localised_orbitals": [{"eV": 2.4, "spin": "both", "filling": 1.0, "share_on_the_near_atoms": 0.93, "largest_shares": {"Al163": 0.28, "Al157": 0.24, "Al132": 0.07, "O175": 0.07}}], "included_correction_for_periodic_images_eV": -0.01, "near_atoms_angstrom": {"Al157": [1.49, -0.5, 0.13], "Al163": [-0.85, -1.07, -0.88], "Al132": [-0.17, 1.53, 1.08], "O175": [1.02, 0.12, 1.88], "O182": [-2.42, -0.43, -0.41], "O204": [2.25, 1.26, 0.05], "O213": [-0.22, 2.63, -0.43], "O181": [0.15, -1.22, -2.42], "O169": [-1.78, 1.28, 1.69], "O209": [1.37, -2.36, 0.55], "O200": [-1.09, -2.84, -0.52], "Al142": [0.23, -1.03, 3.03], "Al128": [1.51, 2.74, -0.9], "O222": [2.96, -0.93, -1.0], "O196": [1.64, 1.55, -2.41], "O195": [-0.86, -2.29, 2.28], "Al158": [0.92, 0.19, -3.24], "O179": [0.7, 2.7, 2.17]}}, "change of HSE06's formation energy in a cell of twice the area, eV": 0.03}], "to_add_to_HSE06's_formation_energies_eV": {"with O from amorphous Al₂O₃ that is in equilibrium with the element Al": -5.0}, "charges_tried_and_not_held": {"r²SCAN": {"+1": "an electron lay in the stack's own empty states, wholly or in part"}}, "agreement_of_the_functionals": {"formation_energies_of_one_sign": "3 of 3"}, "run_times": ["r²SCAN relaxation in our DFT code, 18 runs (229 to 230 atoms): 61 to 744 s each on 16 vCPUs (AMD EPYC, AMD EPYC 9R45, Intel Xeon, Intel Xeon 6975P-C, Intel Xeon Platinum 8488C).", "search of the defect's forms with the learned potential PET-MAD, 2 runs (229 atoms): 383 to 419 s each on 16 vCPUs (AMD EPYC, Intel Xeon).", "r²SCAN single point with a search for lower states in our DFT code, 3 runs (229 to 230 atoms): 100 to 210 s each on 16 vCPUs (AMD EPYC, AMD EPYC 9755).", "r²SCAN rough single points on the proposed forms in our DFT code, 6 runs (229 atoms): 68 to 256 s each on 16 vCPUs (AMD EPYC, Intel Xeon).", "relaxations with a learned potential, and not DFT, 4 runs (229 atoms): 12 to 21 s each on one shared H100.", "HSE06 relaxation in our DFT code (230 atoms): 186 s on 16 vCPUs (AMD EPYC).", "HSE06 single point with a search for lower states in our DFT code (230 atoms): 371 s on 32 vCPUs (AMD EPYC).", "HSE06 relaxation in our DFT code, 6 runs (229 to 459 atoms): 13 to 62 s each on one H100.", "HSE06 single point with a search for lower states in our DFT code, 5 runs (229 atoms): 29 to 48 s each on one H100.", "HISS single point with a search for lower states in our DFT code, 3 runs (229 atoms): 43 to 52 s each on one H100.", "HISS single point with a search for lower states in our DFT code (230 atoms): 462 s on 32 vCPUs (AMD EPYC).", "TASK single point with a search for lower states in our DFT code, 3 runs (229 atoms): 11 to 14 s each on one H100.", "TASK single point with a search for lower states in our DFT code (230 atoms): 94 s on 16 vCPUs (AMD EPYC).", "r²SCAN relaxation in our DFT code (230 atoms): 12 s on one H100.", "HSE06 relaxation in our DFT code (460 atoms): 26 s on one H200."]}